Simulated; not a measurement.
{"formula": "C22H14O3", "space_group": "Cc", "property": "orbital make-up of the electronic states", "method": {"name": "r²SCAN+rVV10, with Löwdin's projections of the states", "program": "our DFT code", "known_error": "In our tests on 61 crystals, our DFT code and VASP agreed within 0.05 eV on a centre and 1 point on a share nine times in ten, but another choice of orbitals often changes a share by 10 to 60% of itself, and typically moves a centre by 0.1 eV, or by 0.3 for an early metal's d and 0.7 for a metal's p."}, "notes": ["Our DFT code projects the states on free atoms' orbitals, made orthogonal by Löwdin's method, and our own script averages over energy, so counts and shares are approximate.", "A shell's centre is the mean energy of the middle 80% of its filled states, over all its element's atoms, and its marks are the means around their 10% and 90% points. Its count includes its share of the bonds, so a formally empty shell has one too.", "What a shell has below the lowest energy that is counted, as in the 2s bands of N, O and F, is left out, so its count can be short.", "Energies are from the valence-band top, and states are counted down to −12 eV. A shell may have gaps between its marks, so its centre is a mean and needn't be a level. Weight in a distant band can pull a mark far out, and the centre too.", "The shares of the highest filled and the lowest empty state are means over any states that are degenerate with them. Those within 0.3 eV can differ, since a flatter band nearby can outweigh that state.", "The rest of the states lies in shells that aren't named, such as most elements' outer s, or in no orbital, as between the atoms.", "The remaining notes are on the crystal's structure and ground state.", "In a crystal of molecules, the gap in r²SCAN+rVV10 was typically 35 to 45% narrower than by G₀W₀ in our tests."], "values": {"filled_shells": {"C 2p": {"electrons_per_atom": 2.7, "centre_eV": -5.01, "lower_mark_eV": -9.5, "upper_mark_eV": -1.2}, "H 1s": {"electrons_per_atom": 0.7, "centre_eV": -6.18, "lower_mark_eV": -9.7, "upper_mark_eV": -3.2}, "O 2p": {"electrons_per_atom": 4.2, "centre_eV": -4.44, "lower_mark_eV": -8.4, "upper_mark_eV": -0.5}}, "shares_within_0.3_eV_of_the_valence_band_top_percent": {"C 2p": 78, "O 2p": 20, "H 1s": 1, "the rest": 1}, "shares_within_0.3_eV_of_the_conduction_band_bottom_percent": {"C 2p": 81, "O 2p": 15, "the rest": 3}, "shares_of_the_highest_filled_state_percent": {"C 2p": 76, "O 2p": 22, "H 1s": 1, "the rest": 1}, "shares_of_the_lowest_empty_state_percent": {"C 2p": 81, "O 2p": 14, "H 1s": 1, "the rest": 4}}, "structure": {"cell": {"a": 15.181, "b": 4.634, "c": 21.509, "beta": 99.64}, "sites": [["C", "4a", 0, 0.0276, 0], ["C", "4a", 0.0118, 0.2711, 0.5922], ["C", "4a", 0.0484, 0.0638, 0.5575], ["C", "4a", 0.1198, 0.3194, 0.9799], ["C", "4a", 0.141, 0.5186, 0.9328], ["C", "4a", 0.1612, 0.3161, 0.3944], ["C", "4a", 0.231, 0.0986, 0.7744], ["C", "4a", 0.2432, 0.1052, 0.23], ["C", "4a", 0.2778, 0.447, 0.6337], ["C", "4a", 0.2974, 0.1521, 0.8269], ["C", "4a", 0.3088, 0.2328, 0.5943], ["C", "4a", 0.3241, 0.2622, 0.2356], ["C", "4a", 0.3413, 0.4738, 0.1903], ["C", "4a", 0.3763, -0.0012, 0.3341], ["C", "4a", 0.3802, 0.2048, 0.0126], ["C", "4a", 0.3917, 0.2051, 0.2888], ["C", "4a", 0.3906, 0.1075, 0.608], ["C", "4a", 0.4234, 0.3859, 0.7007], ["C", "4a", 0.4154, 0.4119, 0.978], ["C", "4a", 0.4276, 0.1094, 0.0708], ["C", "4a", 0.4744, 0.3546, 0.296], ["C", "4a", 0.4902, 0.4443, 0.7529], ["H", "4a", 0.0243, 0.1923, 0.837], ["H", "4a", 0.0522, 0.1759, 0.2576], ["H", "4a", 0.0505, 0.3429, 0.6363], ["H", "4a", 0.1132, 0.0262, 0.0763], ["H", "4a", 0.1305, 0.421, 0.0266], ["H", "4a", 0.1634, 0.1294, 0.9821], ["H", "4a", 0.1807, 0.1733, 0.3602], ["H", "4a", 0.1693, 0.2221, 0.7684], ["H", "4a", 0.1919, 0.1458, 0.1897], ["H", "4a", 0.2639, 0.1744, 0.5517], ["H", "4a", 0.2855, 0.3128, 0.8611], ["H", "4a", 0.3153, 0.1147, 0.9939], ["H", "4a", 0.3792, 0.4897, 0.9335], ["H", "4a", 0.4286, -0.0394, 0.3742], ["O", "4a", 0.0289, 0.2269, 0.962], ["O", "4a", 0.2021, 0.4451, 0.1195], ["O", "4a", 0.4468, 0.1808, 0.6614]], "relaxed_in": "r²SCAN+rVV10", "starting_structure": "a measured one from the Crystallography Open Database"}, "ground_state": {"method": "r²SCAN+rVV10", "program": "our DFT code", "energy_above_hull_meV_per_atom": 271, "magnetic_order": "none"}, "notes_on_the_results": {"notes": ["The remaining notes are on the crystal's structure and ground state.", "Its volume ends 7% smaller than in the measured structure from which it began. The calculation leaves out thermal and zero-point expansion."]}, "run_times": {"this_property": ["Our DFT code, r²SCAN+rVV10 single point with density of states (78 atoms, 108 k-points, 507-point k-mesh for the density of states): 19 min on 16 vCPUs (Intel Xeon)."]}}